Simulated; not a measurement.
{"formula": "Nb2FeRh5", "space_group": "Pbam", "property": "magnetic ground state among collinear orders", "method": {"name": "r²SCAN", "program": "dft", "known_error": "On metals of V to Ni other than oxides and halides in our tests, it told rightly whether a magnet has a net moment or is an antiferromagnet in 82 of 96, made strong magnets' net moments 14% too large on average, and gave moments to 13 of 22 that have no magnetic order. Its competing phases and elements may have used any of our builds. Put on one zero, their energies agreed within 0.13 meV per atom in nine of ten, but about one magnetic run in fifty ended in another state."}, "notes": ["The moments are spins alone, and a site's is that within a sphere whose radius is about 0.4 of its atom's shortest bond.", "A label such as Rh2 counts that element's sites, in the structure's order.", "r²SCAN puts the magnetic metals Cr, Fe and Co too low in energy beside many of their compounds, so one that has been made can seem unstable, most of all where that element is among its competing phases.", "Plain r²SCAN's moments in the antiferromagnetic metals that we tested were about right where the measured ones are large, but 1 to 2 μB too high where those are about 2 μB or less. Plain r²SCAN also gives moments, small or large, to many metals that have no magnetic order."], "caution": "Some of these results are doubtful; see the notes after them.", "structure": {"cell": {"a": 5.436, "b": 10.847, "c": 3.895}, "sites": [["Nb", "4g", 0.2334, 0.3724, 0], ["Fe", "2b", 0, 0, 0.5], ["Rh", "2d", 0, 0.5, 0.5], ["Rh", "4g", 0.2337, 0.1207, 0], ["Rh", "4h", 0.0218, 0.7527, 0.5]], "relaxed_in": "r²SCAN", "starting_structure": "a calculated one from the Alexandria database"}, "values": {"magnetic_order": "antiferromagnetic", "kind_of_order_is_decided_in_this_method": true, "net_moment_μB_per_formula_unit": 0.0, "site_moments_μB": {"Nb": [0.1, -0.1, 0.07, -0.07], "Fe": [2.94, -2.94], "Rh2": [0.12, -0.12, 0.07, -0.07], "Rh3": [0.11, -0.11]}, "list_of_orders": [{"order": "the ground state's order (spins opposed in none of the Fe–Fe pairs at 3.89 Å, all at 5.44 Å and half at 6.07 Å)", "energy_meV_per_magnetic_atom": -71}, {"order": "spins opposed in none of the Fe–Fe pairs at 3.89 Å, none at 5.44 Å and all at 6.07 Å", "energy_meV_per_magnetic_atom": -50}, {"order": "spins opposed in all of the Fe–Fe pairs at 3.89 Å, all at 5.44 Å and half at 6.07 Å", "energy_meV_per_magnetic_atom": -40}, {"order": "spins opposed in none of the Fe–Fe pairs at 3.89 Å, none at 5.44 Å and half at 6.07 Å", "energy_meV_per_magnetic_atom": -33}, {"order": "parallel spins", "energy_meV_per_magnetic_atom": 0}]}, "ground_state": {"method": "r²SCAN", "program": "dft", "energy_above_hull_meV_per_atom": 4}, "notes_on_the_results": {"notes": ["By their coarse meshes of k-points, the list's energies can be several meV off.", "Spins are parallel out to 3.89 Å, and opposed in all of the Fe–Fe pairs at 5.44 Å and in half at 6.07 Å. The spins form (100) layers 2.7 Å apart, two up and two down.", "This is the lowest state found from nine collinear starts. The list's distances and energies, per Fe, are from rougher runs with fewer k-points, on the structure relaxed from parallel spins. With the two compared states relaxed and with the full k-points, this state lies 74 meV per Fe below parallel spins. The list leaves out further states, from −3.9 up."]}}